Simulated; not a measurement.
{"material": "amorphous Si₇₀Mg₃₀ oxide", "family": "silicate, aluminate and oxynitride glasses", "design": {"Al": 0, "Mg": 30, "Sr": 0, "La": 0, "Y": 0, "Sc": 0, "Ta": 0, "Ti": 0, "nitrogen": 0}, "nominal_atomic_percent": {"Si": 25.93, "Mg": 11.11, "O": 62.96}, "method": "A learned potential (a NEP fitted to r²SCAN) cooled 16 melts of about 401 atoms from 4020 K at 7 K/ps in LAMMPS. Anions were kept from pairing in the melts, and any percentage of N in the name is of the anions. The densities and neighbours are the potential's, at 300 K, over the 16 that stayed amorphous. The mean coordination counts the anions around a cation, which lie within 2.7 Å of Mg and 2.1 Å of Si. The neighbours are counted in the same way. The rest are means over small cells, which the potential quenched faster. r²SCAN in the DFT code relaxed the atoms without spin, in a cell whose volume the potential had set, and HSE06 was run on the result. A gap lies between a cell's highest filled and lowest empty levels at Γ, so tail and defect states count. The formation energy is from the elements' crystals and O₂ and N₂ molecules, with no correction. The quench is many orders of magnitude faster than any real melt's, and the glass has no hydrogen or pores, so a deposited film may be denser or lighter. This composition may crystallise or unmix when it is really melted.", "check_against_measurements": {"summary": "This method's density was compared with 56 measurements on bulk silicate, aluminate and oxynitride glasses, of which 23 were new after the potential's last refit. It was 4% low on average and 11% low at worst, in the only glass with Ta, and a change between two glasses was off by 3.7% (root mean square). Only one glass had Ti, and every one with nitrogen also had Mg, Sr, Sc, Y or La. The number density is the same quantity over the known mean mass, so it has the same errors. No deposited film was compared, and nor was any gap, formation energy or coordination number.", "properties": {"density": {"bar": "met", "least_change_taken_as_resolved": "8%"}, "number density": {"bar": "met", "least_change_taken_as_resolved": "8%"}}}, "density_g_per_cm3": {"mean": 2.395, "standard_error": 0.011}, "atoms_per_nm3": {"mean": 71.924, "standard_error": 0.343}, "mean_coordination": {"mean": 4.185, "standard_error": 0.009}, "formation_energy_ev_per_atom": {"mean": -2.903, "standard_error": 0.006}, "r2scan_gap_ev": {"mean": 4.403, "standard_error": 0.053}, "hse06_gap_ev": {"mean": 5.504, "standard_error": 0.057}, "each_glass_density_g_per_cm3": [2.331, 2.426, 2.455, 2.335, 2.397, 2.467, 2.436, 2.407, 2.385, 2.333, 2.427, 2.372, 2.368, 2.442, 2.336, 2.406], "neighbours": {"Mg": {"O": {"number": 4.614, "distance_angstrom": 2.082}}, "Si": {"O": {"number": 4.001, "distance_angstrom": 1.628}}}, "small_cells": {"asked": 6, "relaxed": 6, "with_hse06": 6, "whose_relaxation_ended_early": 0, "with_crystalline_order": 0}, "run_times": ["a learned potential's quench at 7 K/ps in LAMMPS, 4 melts to a run, 4 runs (400 to 402 atoms): 4,829 to 4,918 s each on 4 vCPUs (AMD EPYC).", "a learned potential's quench of 6 small cells in LAMMPS (81 atoms): 267 s on 4 vCPUs (Intel Xeon).", "r²SCAN relaxation, 6 runs (81 atoms): 34 to 247 s each on 16 vCPUs (Intel Xeon).", "r²SCAN single point, 6 runs (81 atoms): 13 to 62 s each on 16 vCPUs (Intel Xeon).", "HSE06 single point, 6 runs (81 atoms): 64 to 153 s each on 16 vCPUs (Intel Xeon)."]}